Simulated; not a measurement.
{"formula": "Ca4N2S", "space_group": "Cmcm", "property": "infrared spectrum", "method": {"name": "r²SCAN, from the harmonic vibrations at Γ and the Born charges", "program": "dft", "known_error": "In our tests of r²SCAN on 200 measured infrared and Raman lines of 41 crystals, half of the frequencies were within 1.6% and nine in ten within 7%, soft ones worst, but no intensity was compared with a measurement."}, "notes": ["By symmetry, the optical modes are 6Ag + 4B1g + 2B2g + 6B3g, seen in Raman spectra alone; 7B1u + 7B2u + 4B3u, seen in infrared spectra alone; and 3Au, seen in neither.", "Only a few kinds of bond are examined in naming a mode's motion, so it may also stretch others.", "The lines are at their harmonic, transverse frequencies. Stability away from Γ wasn't calculated. Intensities are areas, averaged over directions and for a mole of the formula as it's written. A relative one has the largest as 100, and is null where symmetry forbids the line. Brackets give the direction of the field that is absorbed. Only the main shares of the kinetic energy are given.", "The remaining notes are on the crystal's structure and ground state.", "The gap in r²SCAN is typically 20 to 30% too narrow, by our tests."], "structure": {"cell": {"a": 3.667, "b": 12.106, "c": 11.931}, "sites": [["Ca", "4a", 0, 0, 0], ["Ca", "4c", 0, 0.4439, 0.25], ["Ca", "8f", 0, 0.2642, 0.604], ["N", "8f", 0, 0.3639, 0.069], ["S", "4c", 0, 0.1111, 0.25]], "relaxed_in": "r²SCAN", "starting_structure": "a calculated one from the Alexandria database"}, "values": {"infrared_active_lines": 18, "strongest_line_cm-1": 257, "its_intensity_km_per_mol": 1972, "total_intensity_km_per_mol": 6143, "highest_polar_longitudinal_frequency_cm-1": 538, "lines": [{"frequency_cm-1": 73, "symmetry": "Au", "relative_intensity": null, "raman_active": false, "kinetic_energy": "Ca 76%, N 24%"}, {"frequency_cm-1": 74, "symmetry": "B1u (∥ c)", "relative_intensity": 2, "raman_active": false, "kinetic_energy": "Ca 80%"}, {"frequency_cm-1": 109, "symmetry": "B1g", "relative_intensity": null, "raman_active": true, "kinetic_energy": "Ca 65%, S 34%"}, {"frequency_cm-1": 115, "symmetry": "B3u (∥ a)", "relative_intensity": 15, "raman_active": false, "kinetic_energy": "Ca 88%", "motion": "stretches Ca–N"}, {"frequency_cm-1": 116, "symmetry": "Au", "relative_intensity": null, "raman_active": false, "kinetic_energy": "Ca 95%", "motion": "stretches Ca–N"}, {"frequency_cm-1": 128, "symmetry": "Ag", "relative_intensity": null, "raman_active": true, "kinetic_energy": "Ca 67%, S 30%"}, {"frequency_cm-1": 147, "symmetry": "B3u (∥ a)", "relative_intensity": 0, "raman_active": false, "kinetic_energy": "Ca 75%, S 20%"}, {"frequency_cm-1": 148, "symmetry": "B2u (∥ b)", "relative_intensity": 6, "raman_active": false, "kinetic_energy": "Ca 83%"}, {"frequency_cm-1": 150, "symmetry": "B1u (∥ c)", "relative_intensity": 9, "raman_active": false, "kinetic_energy": "Ca 75%, S 25%"}, {"frequency_cm-1": 161, "symmetry": "B3g", "relative_intensity": null, "raman_active": true, "kinetic_energy": "S 83%, Ca 17%"}, {"frequency_cm-1": 165, "symmetry": "B2u (∥ b)", "relative_intensity": 0, "raman_active": false, "kinetic_energy": "Ca 89%"}, {"frequency_cm-1": 182, "symmetry": "B2g", "relative_intensity": null, "raman_active": true, "kinetic_energy": "Ca 77%, N 23%"}, {"frequency_cm-1": 192, "symmetry": "B3g", "relative_intensity": null, "raman_active": true, "kinetic_energy": "Ca 99%"}, {"frequency_cm-1": 193, "symmetry": "B1g", "relative_intensity": null, "raman_active": true, "kinetic_energy": "Ca 77%, N 23%"}, {"frequency_cm-1": 195, "symmetry": "B1u (∥ c)", "relative_intensity": 6, "raman_active": false, "kinetic_energy": "Ca 56%, S 43%"}, {"frequency_cm-1": 205, "symmetry": "B2u (∥ b)", "relative_intensity": 17, "raman_active": false, "kinetic_energy": "Ca 85%"}, {"frequency_cm-1": 211, "symmetry": "B3g", "relative_intensity": null, "raman_active": true, "kinetic_energy": "Ca 75%, N 20%"}, {"frequency_cm-1": 231, "symmetry": "Ag", "relative_intensity": null, "raman_active": true, "kinetic_energy": "Ca 67%, S 32%"}, {"frequency_cm-1": 231, "symmetry": "B1u (∥ c)", "relative_intensity": 1, "raman_active": false, "kinetic_energy": "Ca 81%, N 18%"}, {"frequency_cm-1": 254, "symmetry": "B1g", "relative_intensity": null, "raman_active": true, "kinetic_energy": "S 57%, Ca 30%"}, {"frequency_cm-1": 254, "symmetry": "B3u (∥ a)", "relative_intensity": 0, "raman_active": false, "kinetic_energy": "S 54%, Ca 31%, N 15%"}, {"frequency_cm-1": 257, "symmetry": "B3u (∥ a)", "relative_intensity": 100, "raman_active": false, "kinetic_energy": "N 55%, Ca 33%", "motion": "stretches Ca–N"}, {"frequency_cm-1": 258, "symmetry": "Au", "relative_intensity": null, "raman_active": false, "kinetic_energy": "N 71%, Ca 29%", "motion": "stretches Ca–N"}, {"frequency_cm-1": 265, "symmetry": "B1g", "relative_intensity": null, "raman_active": true, "kinetic_energy": "N 63%, Ca 28%", "motion": "stretches Ca–N"}, {"frequency_cm-1": 265, "symmetry": "B2g", "relative_intensity": null, "raman_active": true, "kinetic_energy": "N 77%, Ca 23%", "motion": "stretches Ca–N"}, {"frequency_cm-1": 265, "symmetry": "B2u (∥ b)", "relative_intensity": 3, "raman_active": false, "kinetic_energy": "S 57%, Ca 39%"}, {"frequency_cm-1": 276, "symmetry": "Ag", "relative_intensity": null, "raman_active": true, "kinetic_energy": "Ca 73%, S 24%"}, {"frequency_cm-1": 282, "symmetry": "B1u (∥ c)", "relative_intensity": 0, "raman_active": false, "kinetic_energy": "Ca 75%, N 22%", "motion": "stretches Ca–N"}, {"frequency_cm-1": 282, "symmetry": "B3g", "relative_intensity": null, "raman_active": true, "kinetic_energy": "Ca 84%"}, {"frequency_cm-1": 300, "symmetry": "B2u (∥ b)", "relative_intensity": 35, "raman_active": false, "kinetic_energy": "Ca 75%, N 22%"}, {"frequency_cm-1": 302, "symmetry": "Ag", "relative_intensity": null, "raman_active": true, "kinetic_energy": "Ca 85%"}, {"frequency_cm-1": 329, "symmetry": "B1u (∥ c)", "relative_intensity": 0, "raman_active": false, "kinetic_energy": "N 50%, Ca 49%", "motion": "stretches Ca–N"}, {"frequency_cm-1": 345, "symmetry": "B2u (∥ b)", "relative_intensity": 36, "raman_active": false, "kinetic_energy": "N 54%, Ca 42%", "motion": "stretches Ca–N"}, {"frequency_cm-1": 382, "symmetry": "Ag", "relative_intensity": null, "raman_active": true, "kinetic_energy": "N 93%", "motion": "stretches Ca–N"}, {"frequency_cm-1": 398, "symmetry": "B1u (∥ c)", "relative_intensity": 76, "raman_active": false, "kinetic_energy": "N 87%", "motion": "stretches Ca–N"}, {"frequency_cm-1": 398, "symmetry": "B3g", "relative_intensity": null, "raman_active": true, "kinetic_energy": "N 79%, Ca 18%", "motion": "stretches Ca–N"}, {"frequency_cm-1": 448, "symmetry": "B3g", "relative_intensity": null, "raman_active": true, "kinetic_energy": "N 91%", "motion": "stretches Ca–N"}, {"frequency_cm-1": 466, "symmetry": "Ag", "relative_intensity": null, "raman_active": true, "kinetic_energy": "N 97%", "motion": "stretches Ca–N"}, {"frequency_cm-1": 522, "symmetry": "B2u (∥ b)", "relative_intensity": 4, "raman_active": false, "kinetic_energy": "N 86%", "motion": "stretches Ca–N"}]}, "ground_state": {"method": "r²SCAN", "program": "dft", "energy_above_hull_meV_per_atom": 17, "magnetic_order": "none"}, "notes_on_the_results": {"notes": ["The Born charges, as means over directions and each element's atoms, are 2.17 for Ca, −3.19 for N and −2.29 for S."]}, "run_times": {"this_property": ["r²SCAN DFPT Γ-point phonons, permittivity and Born charges with their ground state (14 atoms, 80 k-points, further k-points of its own for the field's response): 52 s on 16 vCPUs (AMD EPYC)."]}}